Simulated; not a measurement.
{"formula": "SrMg2Zn2Si2", "space_group": "R-3m", "property": "electric field gradients and quadrupole couplings", "method": {"name": "r²SCAN", "program": "dft", "known_error": "In our tests on 74 crystals, 83 quadrupole couplings of various elements lay typically 10% from the measured ones, and within 25% four times in five, though small ones can be far off."}, "notes": ["The gradients are for atoms at rest. Vzz is the tensor's principal value of largest size. A coupling is the size of eQVzz/h, for the isotope's tabulated quadrupole moment Q (Stone, IAEA, INDC(NDS)-0833, 2021)."], "caution": "Some of these results are doubtful; see the notes after them.", "structure": {"cell": {"a": 4.363, "c": 25.396}, "sites": [["Sr", "3a", 0, 0, 0], ["Mg", "6c", 0, 0, 0.1381], ["Zn", "6c", 0, 0, 0.4275], ["Si", "6c", 0, 0, 0.2476]], "relaxed_in": "r²SCAN", "starting_structure": "a calculated one from the Alexandria database"}, "values": {"sites": {"Sr": {"Vzz_1e21_V_per_m2": -0.97, "asymmetry": 0.0, "isotope": "87Sr", "quadrupole_coupling_size_MHz": 7.17, "highest_NQR_line_MHz": 1.19}, "Mg": {"Vzz_1e21_V_per_m2": -0.2, "asymmetry": 0.0, "isotope": "25Mg", "quadrupole_coupling_size_MHz": 0.94, "highest_NQR_line_MHz": 0.282}, "Zn": {"Vzz_1e21_V_per_m2": 3.83, "asymmetry": 0.0, "Vzz_axis": "along c", "isotope": "67Zn", "quadrupole_coupling_size_MHz": 11.3, "highest_NQR_line_MHz": 3.39}, "Si": {"Vzz_1e21_V_per_m2": -1.55, "asymmetry": 0.0}}}, "ground_state": {"method": "r²SCAN", "program": "dft", "energy_above_hull_meV_per_atom": 118, "magnetic_order": "none"}, "notes_on_the_results": {"notes": ["At Sr, Mg and Si, a coarser mesh of k-points may change the gradient by up to a quarter, or by 0.04 × 10²¹ V/m² where it is small."]}, "run_times": {"this_property": ["r²SCAN single point with electric field gradients (7 atoms, 3,200 k-points): 9 s on 16 vCPUs (AMD EPYC).", "r²SCAN single point with electric field gradients (7 atoms, 1,350 k-points): 11 s on 4 vCPUs (AMD EPYC).", "Together these used 3.1 vCPU-minutes."]}}